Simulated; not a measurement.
{"formula": "ScTaCo2Sb2", "space_group": "Pmn2_1", "property": "elastic stiffness", "method": {"name": "r²SCAN, from the stresses under strains of about 1% with the atoms relaxed, at 0 K", "program": "dft", "known_error": "In our tests of r²SCAN on semiconductors and insulators without moments, the bulk modulus was typically 6% from the measured one (167 crystals), and the shear modulus 4%, mostly too high (57)."}, "notes": ["The constants are the independent ones, in Voigt's notation, with x along a and y in the plane of a and b.", "The first three moduli are a polycrystal's, as Hill's means of Reuss's and Voigt's bounds, and they give the sound speeds and the Debye temperature. The hydrostatic bulk modulus is a single crystal's, in the limit of zero pressure. The minimum conductivity is Cahill's estimate of what vibrations alone would carry in the same solid fully disordered, at high temperature, and isn't the crystal's.", "An elastically stable crystal can still have unstable vibrations.", "The values leave out spin–orbit coupling.", "The remaining notes are on the crystal's structure and ground state.", "r²SCAN puts the magnetic metals Cr, Fe and Co too low in energy beside many of their compounds, so one that has been made can seem unstable, most of all where that element is among its competing phases."], "caution": "The crystal's structure or ground state is in some doubt; see the notes after the results.", "values": {"bulk_modulus_GPa": 146, "shear_modulus_GPa": 88.1, "young_modulus_GPa": 220, "poisson_ratio": 0.25, "elastically_stable": true, "elastic_constants_GPa": {"C11": 262, "C12": 102, "C13": 77.1, "C22": 254, "C23": 76.4, "C33": 286, "C44": 79.7, "C55": 78.8, "C66": 103}, "density_g_per_cm3": 9.15, "hydrostatic_bulk_modulus_GPa": 146, "bulk_modulus_bounds_GPa": [146, 146], "shear_modulus_bounds_GPa": [87.3, 88.9], "universal_anisotropy_index": 0.09, "bulk_over_shear_modulus": 1.66, "young_moduli_along_x_y_z_GPa": [213, 206, 254], "linear_compressibilities_along_x_y_z_per_TPa": [2.23, 2.37, 2.26], "longitudinal_sound_speed_km_per_s": 5.36, "transverse_sound_speed_km_per_s": 3.1, "mean_sound_speed_km_per_s": 3.44, "debye_temperature_K": 393, "minimum_lattice_thermal_conductivity_W_per_m_K": 0.95}, "structure": {"cell": {"a": 4.22, "b": 8.455, "c": 5.975}, "sites": [["Sc", "2a", 0, 0.1231, 0], ["Ta", "2a", 0, 0.6246, 0.0157], ["Co", "2a", 0, 0.3862, 0.2725], ["Co", "2a", 0, 0.8601, 0.2434], ["Sb", "2a", 0, 0.1241, 0.4999], ["Sb", "2a", 0, 0.6277, 0.5176]], "relaxed_in": "r²SCAN", "starting_structure": "a calculated one from the Open Quantum Materials Database"}, "ground_state": {"method": "r²SCAN", "program": "dft", "energy_above_hull_meV_per_atom": 10, "magnetic_order": "none"}, "notes_on_the_results": {"notes": ["The remaining notes are on the crystal's structure and ground state.", "The crystal lies 10 meV per atom above another structure of this formula, one from our own calculations in space group I-42d.", "Without spin–orbit coupling, a narrow gap in r²SCAN of a compound of Sb, Te, Hg or Tl can be too wide as well as too narrow."]}, "run_times": {"this_property": ["r²SCAN relaxation in a fixed cell for the elastic constants, 6 runs (12 atoms, 96 k-points, 4 steps): 21 to 23 s each on 16 vCPUs (AMD EPYC), summing to 2.2 min."]}}